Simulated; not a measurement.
{"formula": "NiTi2S4", "space_group": "Fd-3m", "property": "Bader charges", "method": {"name": "r²SCAN, with Bader's analysis of the density", "program": "our DFT code", "known_error": "In our tests on over 100 crystals, our DFT code's and VASP's mean charges of an element differed by 0.01 e in the median, and by about 0.3 e at most, in perchlorates, where our DFT code's match a calculation with all the electrons."}, "notes": ["A Bader charge is not an oxidation state: in a salt it's usually smaller, and in an alloy it also counts how the atoms share the space.", "Our own script averages the atoms' charges, and gives any maximum of the density on a bond between two like atoms of a non-metal or metalloid to those atoms.", "Electrons between the atoms, as in an electride, count as an atom's unless the density has a maximum there."], "values": {"mean_charges_e": {"Ni": 0.54, "Ti": 1.78, "S": -1.03}, "mean_basin_volumes_Å3": {"Ni": 12.6, "Ti": 9.1, "S": 22.2}}, "structure": {"origin_choice": 2, "cell": {"a": 9.857}, "sites": [["Ni", "8a", 0.125, 0.125, 0.125], ["Ti", "16d", 0.5, 0.5, 0.5], ["S", "32e", 0.2522, 0.2522, 0.2522]], "relaxed_in": "r²SCAN", "starting_structure": "a calculated one from the Alexandria database"}, "ground_state": {"method": "r²SCAN", "program": "our DFT code", "energy_above_hull_meV_per_atom": 0, "magnetic_order": "none"}, "run_times": {"this_property": ["Our DFT code, r²SCAN single point with Bader charges (14 atoms, 7×7×7 k-mesh): 31 s on 4 vCPUs (Intel Xeon)."]}}